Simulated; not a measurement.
{"formula": "Zr2TiIr3", "space_group": "Imma", "property": "electric field gradients and quadrupole couplings", "method": {"name": "r²SCAN", "program": "dft", "known_error": "These runs use the DFT code's usual PAW data, as the ground state did."}, "notes": ["The gradients are for atoms at rest. Vzz is the tensor's principal value of largest size. A coupling is the size of eQVzz/h, for the isotope's tabulated quadrupole moment Q (Stone, IAEA, INDC(NDS)-0833, 2021). A site's number counts its element's sites in the structure's order.", "Spin–orbit coupling is left out, which can move the gradients at and beside Ir. In our tests it moved some heavy elements' by next to nothing, and Bi's in Bi₂Se₃ by over half.", "The gradients are those of the magnetic state, whose order, uneven filling of the orbitals or slight distortion can give a site a gradient or an asymmetry that the structure's symmetry forbids. Where it makes a site's atoms differ, the largest is given. An NQR line leaves out the hyperfine field of that order, which would split it."], "caution": "Some of these results are doubtful; see the notes after them.", "structure": {"cell": {"a": 4.344, "b": 7.167, "c": 12.818}, "sites": [["Zr", "4e", 0, 0.25, 0.1783], ["Zr", "4e", 0, 0.25, 0.4845], ["Ti", "4e", 0, 0.25, 0.8376], ["Ir", "4a", 0, 0, 0], ["Ir", "8h", 0, 0.0389, 0.6683]], "relaxed_in": "r²SCAN", "starting_structure": "a calculated one from the Alexandria database"}, "values": {"sites": {"Zr1": {"Vzz_1e21_V_per_m2": -6.39, "asymmetry": 0.88, "isotope": "91Zr", "quadrupole_coupling_size_MHz": 27.2, "highest_NQR_line_MHz": 7.34}, "Zr2": {"Vzz_1e21_V_per_m2": 4.59, "asymmetry": 0.61, "isotope": "91Zr", "quadrupole_coupling_size_MHz": 19.5, "highest_NQR_line_MHz": 5.51}, "Ti": {"Vzz_1e21_V_per_m2": -1.82, "asymmetry": 0.54, "isotope": "49Ti", "quadrupole_coupling_size_MHz": 10.9, "highest_NQR_line_MHz": 2.26}, "Ir1": {"Vzz_1e21_V_per_m2": 11.7, "asymmetry": 0.38, "isotope": "191Ir", "quadrupole_coupling_size_MHz": 231, "highest_NQR_line_MHz": 118}, "Ir2": {"Vzz_1e21_V_per_m2": -20.1, "asymmetry": 0.04, "Vzz_axis": "at 55° to its shortest bond (to Ti)", "isotope": "191Ir", "quadrupole_coupling_size_MHz": 397, "highest_NQR_line_MHz": 199}}}, "ground_state": {"method": "r²SCAN", "program": "dft", "energy_above_hull_meV_per_atom": 75, "magnetic_order": "antiferromagnetic"}, "notes_on_the_results": {"notes": ["By Löwdin's projections in the DFT code, Ir1's d orbitals hold 8.02 electrons, and dxy + dx²−y² − (dxz + dyz)/2 − dz² is −0.07, with z along the axis of Vzz; Ir2's d orbitals hold 7.97 electrons, and dxy + dx²−y² − (dxz + dyz)/2 − dz² is −0.07, with z along the axis of Vzz. These counts move charge from anions to cations, so they compare only between sites with like neighbours, and to about 0.03 electron. A positive imbalance makes Vzz more positive, but uneven p orbitals, which aren't counted, often outweigh it.", "The gradient at Ir1 and Ir2 is less sure than the known error says.", "At Zr1, Zr2 and Ti, a coarser mesh of k-points may change the gradient by up to a quarter, or by 0.04 × 10²¹ V/m² where it is small.", "Where the asymmetry is near 1, Vzz's sign and axis say little.", "The remaining notes are on the crystal's structure and ground state.", "The crystal lies 75 meV per atom above another structure of this formula, one built by analogy with a form of HfZr₂Ir₃, in space group Immm.", "DFT often gives a metal weak moments that the real one lacks, so this one's may not be real."]}, "run_times": {"this_property": ["r²SCAN single point with electric field gradients (24 atoms, 525 k-points, spin-polarised): 12 min on 16 vCPUs (Intel Xeon).", "r²SCAN single point with electric field gradients on a coarser k-mesh as a check (24 atoms, 225 k-points, spin-polarised): 5.8 min on 16 vCPUs (Intel Xeon).", "r²SCAN single point (24 atoms, 240 k-points, spin-polarised): 8.0 min on 16 vCPUs (Intel Xeon).", "Together these used 6.8 vCPU-hours."]}}